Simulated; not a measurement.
{"formula": "SrWF5", "space_group": "C2/c", "property": "a calculation that gave no result", "of": {"calculation": "magnetocrystalline anisotropy", "settings": {"functional": "r2SCAN", "self-consistent": false}}, "method": {"name": "magnetocrystalline anisotropy, for the crystal as relaxed in r²SCAN+U (U = 3 eV on W)", "program": "dft"}, "notes": ["The remaining notes are on the crystal's structure and ground state.", "The gap in r²SCAN+U may be too narrow, but a U on Mo or W can also open a gap in a crystal that is really a metal.", "The magnetic orders were compared without spin–orbit coupling, which is strong on W, and can change which is lowest.", "r²SCAN+U can choose the wrong magnetic order, or give one to a crystal that really has none."], "caution": "The crystal's structure or ground state is in some doubt; see the notes after the results.", "structure": {"cell": {"a": 9.651, "b": 7.013, "c": 8.029, "beta": 114.4}, "sites": [["Sr", "4e", 0, 0.4621, 0.25], ["W", "4a", 0, 0, 0], ["F", "4e", 0, 0.0935, 0.25], ["F", "8f", 0.0074, 0.295, 0.9741], ["F", "8f", 0.2318, 0.0222, 0.6186]], "relaxed_in": "r²SCAN+U (U = 3 eV on W)", "starting_structure": "a calculated one from the Alexandria database"}, "ground_state": {"method": "r²SCAN+U", "program": "dft", "energy_above_hull_meV_per_atom": 48, "magnetic_order": "antiferromagnetic"}, "notes_on_the_results": {"notes": ["The anisotropy is not settled, since second variation couldn't be solved, and self-consistent runs alone aren't made for an order of so low a symmetry. The finest k-mesh has 45 points, with a smearing of 0.05 eV.", "The remaining notes are on the crystal's structure and ground state.", "The lowest calculated mixture of competing phases rests on the fitted energy of W, with which that metal's compounds are usually off by 0.1 eV for each of its atoms, and seldom by over 0.3. Alloys and other metal-rich compounds of W are left out in r²SCAN+U, and one of them might lower the mixture."]}, "run_times": {"this_calculation": ["r²SCAN single point with force-theorem magnetic anisotropy, stopped by an error (14 atoms, 45 k-points, spin-polarised): 34 s on 16 vCPUs (AMD EPYC).", "r²SCAN single point (14 atoms, 45 k-points, spin-polarised): 14 s on 16 vCPUs (AMD EPYC).", "pymatgen, Ewald sums of magnetic dipoles: 1 s on 4 vCPUs (AMD EPYC).", "Together these used 13 vCPU-minutes."]}}